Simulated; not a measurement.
{"formula": "NiPd2Se6", "space_group": "C2/m", "property": "relaxed structure and formation energy", "method": {"name": "r²SCAN+rVV10", "program": "dft", "known_error": "On layered crystals in our tests, it missed measured formation enthalpies by 0.08 eV per atom and volumes by 1.9% on average. Its competing phases and elements may have used any of our builds. Put on one zero, their energies agreed within 0.13 meV per atom in nine of ten, but about one magnetic run in fifty ended in another state."}, "notes": ["A learned potential took the relaxation's first steps, and DFT finished it. No distortion of lower symmetry was looked for, except any that an order of spins or orbitals brings, so the crystal may be unstable against one.", "The hull is built from a list of measured and predicted phases of these elements, in the same method. Most of those were relaxed by a learned potential and then loosely by DFT, which in a few left the potential's cell as it was.", "In our tests the cohesive energies of 22 transition metals missed by 0.4 eV per atom on average, and a compound carries its elements' errors in proportion.", "The states at the Fermi level are averaged over about 0.1 eV.", "A label such as Se1 counts that element's sites, in the structure's order.", "Our list of phases has no other structure of this formula, so none was compared."], "structure": {"cell": {"a": 11.263, "b": 3.611, "c": 11.816, "beta": 128.24}, "sites": [["Ni", "2a", 0, 0, 0], ["Pd", "4i", 0.3345, 0, 0.6704], ["Se", "4i", 0.0886, 0, 0.4192], ["Se", "4i", 0.2364, 0, 0.2355], ["Se", "4i", 0.4255, 0, 0.077]], "relaxed_in": "r²SCAN+rVV10", "before_relaxation": {"source": "a calculated one from the Alexandria database", "space_group": "C2/m", "cell": {"a": 10.772, "b": 3.801, "c": 10.826, "beta": 117.05}, "sites": [["Ni", "2a", 0, 0, 0], ["Pd", "4i", 0.3346, 0, 0.6715], ["Se", "4i", 0.106, 0, 0.4507], ["Se", "4i", 0.2199, 0, 0.2033], ["Se", "4i", 0.4401, 0, 0.1058]]}}, "values": {"formation_energy_eV_per_atom": -0.29, "energy_above_hull_meV_per_atom": 41, "cohesive_energy_eV_per_atom": 3.62, "band_gap_eV": 0.0, "states_at_fermi_level_per_eV_per_atom": 0.27, "unenhanced_sommerfeld_coefficient_mJ_per_K2_per_mol_of_atoms": 0.64, "density_g_per_cm3": 6.56, "volume_Å3_per_atom": 20.97, "magnetic_order": "none", "dimensions_of_bonding": 2, "is_polar": false, "nearest_neighbours_Å": {"Ni–Se": 2.38, "Pd–Se": 2.5}, "neighbours": {"Ni": "6 Se (2 at 2.38 and 4 at 2.39 Å) [NiSe₆ octahedron, angles 82 to 98°]", "Pd": "6 Se (5 at 2.50 and 1 at 2.51 Å) [PdSe₆ octahedron, angles 83 to 96°]", "Se1": "3 Pd (2 at 2.50 and 1 at 2.51 Å)", "Se2": "1 Ni at 2.38 Å and 2 Pd at 2.50 Å", "Se3": "2 Ni at 2.39 Å and 1 Pd at 2.50 Å"}, "shortest_distances_of_other_pairs_Å": {"Ni–Pd": 3.59, "Ni–Ni": 3.61, "Pd–Pd": 3.61}, "lowest_mixture_of_other_formulas": [{"formula": "PdSe2", "space_group": "P-3m1", "share_of_atoms": 0.667, "formation_energy_eV_per_atom": -0.323, "structure_is_by_analogy": true}, {"formula": "NiSe2", "space_group": "Pa-3", "share_of_atoms": 0.333, "formation_energy_eV_per_atom": -0.346, "structure_is_from": "the Materials Project"}], "energy_above_that_mixture_meV_per_atom": 41}, "notes_on_the_results": {"notes": ["Through its 6 Se, Ni shares edges with 2 Ni and 4 Pd. Through its 6 Se, Pd shares edges with 2 Ni and 4 Pd.", "The strongest bonds, judged by their lengths, form layers, and the shortest contact between those is Se–Se at 3.51 Å.", "The formation energy is relative to ferromagnetic fcc Ni, fcc Pd (ferromagnetic in r²SCAN+rVV10, unlike the real metal; the moments lower that metal by about 10 meV per Pd atom) and trigonal Se.", "The PdSe₂ in the mixture lies 9 meV per atom below a measured form, which is in space group Pbca (COD 1539273).", "No lower state came from starting with parallel or opposed spins.", "It has no gap, as the valence and conduction bands overlap, by at least 0.67 eV."]}, "run_times": {"relaxation_and_ground_state": ["The learned potential PET-OMat, first guess at the structure, which DFT may not use (9 atoms): 10 s on 4 vCPUs (AMD EPYC).", "r²SCAN+rVV10 single point, 4 runs (9 atoms): from 17 s (180 k-points, light settings) to 20 s (48 k-points, spin-polarised) on 4 vCPUs (AMD EPYC), summing to 72 s.", "r²SCAN+rVV10 single point, 6 runs (spin-polarised, light settings): from 9 s (9 atoms, 180 k-points) to 30 s (18 atoms, 100 k-points) on 16 vCPUs (AMD EPYC), summing to 93 s.", "r²SCAN+rVV10 relaxation, 3 runs (9 atoms): from 19 s (200 k-points, 7 steps) to 45 s (540 k-points, 6 steps) on 16 vCPUs (AMD EPYC), summing to 93 s.", "r²SCAN+rVV10 single point with band energies, 3 runs (9 atoms, 288 k-points): from 13 s (bands at 47 k-points) to 23 s (bands at 315 k-points) on 16 vCPUs (AMD EPYC), summing to 51 s.", "Together these used 69 vCPU-minutes."]}}